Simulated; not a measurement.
{"formula": "Ti4CN3", "space_group": "Pm-3m", "property": "dilute substitutional solute", "of": {"solute": "O", "on_the_site_of": "N"}, "method": {"name": "r²SCAN supercell, relaxed in a fixed cell and corrected for its strain", "program": "dft", "known_error": "In pure non-magnetic metals, plain r²SCAN missed 22 measured heats of solution by 0.13 eV on average and up to 0.5, 32 changes of volume by 0.6 Å³ and up to 3.8, with transition metals' the worst, and 18 bindings with a vacancy by 0.07 eV and up to 0.2, and all three heats at saturation were 0.3 to 0.7 eV too high; no compound was checked."}, "notes": ["One atom of O took the place of one of N in a supercell of 72 atoms that repeats every 9.5 Å, and the atoms were relaxed in the fixed cell.", "No site between the atoms was calculated. Each relaxation kept its starting symmetry, so a lower form with less would have been missed. Zero-point motion and the entropy of vibrations are left out.", "Only the kinds of vacancy beside the solute were calculated, and the host's commonest may be another.", "An element's sites are numbered in the order in which the structure lists them."], "values": {"replaces": "N", "heat_of_solution_from_its_element_eV": -4.74, "chemical_potential_of_the_replaced_atom_for_that_heat_from_its_element_eV": -2.98, "heat_of_solution_at_saturation_eV": 0.18, "change_of_volume_Å3_per_solute_atom": 1.0, "strongest_binding_with_a_neighbouring_vacancy_that_is_not_rare_at_that_chemical_potential_eV": -0.1, "that_vacancy_is_of": "N"}, "structure": {"cell": {"a": 4.254}, "sites": [["Ti", "1a", 0, 0, 0], ["Ti", "3c", 0, 0.5, 0.5], ["C", "1b", 0.5, 0.5, 0.5], ["N", "3d", 0.5, 0, 0]], "relaxed_in": "r²SCAN", "starting_structure": "an ordered model of a disordered alloy, made by putting other elements into a structure from the Materials Project or the Crystallography Open Database and relaxing it with the learned potential PET-OMat"}, "ground_state": {"method": "r²SCAN", "program": "dft", "energy_above_hull_meV_per_atom": 5, "magnetic_order": "none"}, "notes_on_the_results": {"notes": ["Its heat of solution on N is −4.74 eV, counted from O₂ molecules, so dissolving it gives off heat. That is for the growth of the host that favours the solute most, with a chemical potential, counted from the element at 0 K, of −2.98 eV for N, in equilibrium with solid Ti₆CN₅ from Alexandria and solid Ti₆C₃N₂ (structure by analogy). At saturation the heat on N is 0.18 eV, with chemical potentials, counted from the elements at 0 K, of −4.30 eV for O and −2.36 eV for N, in equilibrium with solid Ti₆CN₅ from Alexandria and solid Ti₆C₂ON₃ from Alexandria. That heat depends on how stable solid Ti₆CN₅ and solid Ti₆C₂ON₃ really are, for which only a predicted structure was used. The higher that is, the less dissolves there. The other elements' sites weren't calculated, and may be cheaper.", "Relaxing moves the nearest atoms: 6 Ti by 0.09 Å outwards on average. By the cell's stress and the host's bulk modulus, each atom of O would swell the crystal by 1.0 Å³, or 10% of a mean atom's volume. No moment was put on the solute.", "Its binding energy with a vacancy of N at 3.01 Å is −0.10 eV, so they repel. There the O, which is on N, hardly moves towards the empty site or away. With other neighbours it is 0.55 eV for Ti2 at 2.13 Å and 0.53 eV for Ti1 at 2.13 Å. Each is counted from the solute and the vacancy in cells of their own, with every cell corrected for its strain. A lone vacancy takes 0.13 eV on N, 2.42 eV on Ti1 and 3.56 eV on Ti2, in the growth for which the heat of solution is given. A kind that takes over 0.3 eV more than the cheapest is rare, and its binding doesn't count."]}, "run_times": {"this_property": ["Choice of a supercell: 2 s on 16 vCPUs (AMD EPYC).", "r²SCAN single point, 17 runs: from 22 s (8 atoms, 1,944 k-points) to 5.5 min (71 atoms, 6×6×6 k-mesh) on 16 vCPUs (AMD EPYC), summing to 35 min.", "r²SCAN relaxation in a fixed cell, 14 runs (3×3×3 k-mesh): from 23 s (72 atoms, 5 steps) to 1.7 min (71 atoms, 6 steps) on 16 vCPUs (AMD EPYC), summing to 14 min.", "Together these used 13 vCPU-hours.", "Its runs, timed or not, include those on the perfect crystal, but not any shared ones behind its elements' energies and its competing phases."]}}